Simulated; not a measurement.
{"formula": "CsMnPO3F3", "space_group": "C222_1", "property": "relaxed structure and formation energy", "method": {"name": "r²SCAN+U (U = 1.7 eV on Mn)", "program": "dft", "known_error": "On oxides and halides with a U in our tests, it missed measured formation enthalpies by 0.03 eV per atom and volumes by 1% on average. Its competing phases and elements may have used any of our builds. Put on one zero, their energies agreed within 0.13 meV per atom in nine of ten, but about one magnetic run in fifty ended in another state."}, "notes": ["The hull is built from a list of measured and predicted phases of these elements, in the same method. Most of those were relaxed by a learned potential and then loosely by DFT, which in a few left the potential's cell as it was.", "The energies of the metals with a U, and of O₂, F₂ and Cl₂, each have a shift that is fitted to measured formation enthalpies.", "In our tests on fluorides of Cr and Co, the method favoured the metal's higher valence by about 0.2 eV per metal atom, which bears on the energy above the hull.", "A label such as Cs1 counts that element's sites, in the structure's order.", "The formation energy is relative to bcc Cs, Mn's fitted energy, black P (measured enthalpies usually start from red P or else from white P, which lies higher), O₂'s fitted energy and F₂'s fitted energy.", "A real form can lie above another if it is made at high pressure or temperature. DFT can also misrank two forms, as r²SCAN puts rutile above anatase, and hcp Co above bcc.", "In our tests on oxides, the gap in r²SCAN with a U missed measured ones by 0.5 eV on average, and was about as often too wide as too narrow.", "r²SCAN+U can choose the wrong magnetic order, or give one to a crystal that really has none."], "caution": "Some of these results are doubtful; see the notes after them.", "structure": {"cell": {"a": 9.795, "b": 11.626, "c": 10.031}, "sites": [["Cs", "4a", 0.2324, 0, 0], ["Cs", "4b", 0, 0.7227, 0.25], ["Mn", "8c", 0.1284, 0.3667, 0.1225], ["P", "8c", 0.1333, 0.2142, 0.3905], ["O", "8c", 0.0348, 0.3027, 0.4508], ["O", "8c", 0.1525, 0.2254, 0.2415], ["O", "8c", 0.2362, 0.2853, 0.9691], ["F", "4a", 0.6016, 0, 0], ["F", "4b", 0, 0.452, 0.25], ["F", "8c", 0.0618, 0.096, 0.4142], ["F", "8c", 0.2238, 0.0713, 0.7009]], "relaxed_in": "r²SCAN+U (U = 1.7 eV on Mn)", "before_relaxation": {"source": "a measured one from the Crystallography Open Database", "space_group": "C222_1", "cell": {"a": 9.699, "b": 11.735, "c": 10.018}, "sites": [["Cs", "4a", 0.2307, 0, 0], ["Cs", "4b", 0, 0.7185, 0.25], ["Mn", "8c", 0.1281, 0.3624, 0.1181], ["P", "8c", 0.1363, 0.2088, 0.39], ["O", "8c", 0.04, 0.3053, 0.4399], ["O", "8c", 0.1623, 0.2332, 0.2444], ["O", "8c", 0.2274, 0.2855, 0.9721], ["F", "4a", 0.581, 0, 0], ["F", "4b", 0, 0.449, 0.25], ["F", "8c", 0.0659, 0.0937, 0.4037], ["F", "8c", 0.2195, 0.0628, 0.6972]]}}, "values": {"formation_energy_eV_per_atom": -2.706, "energy_above_hull_meV_per_atom": 7, "band_gap_eV": 1.55, "gap_is_direct": true, "least_direct_gap_eV": 1.55, "density_g_per_cm3": 3.77, "volume_Å3_per_atom": 15.87, "magnetic_order": "antiferromagnetic", "kind_of_order_is_decided_in_this_method": true, "net_moment_μB_per_formula_unit": 0.0, "dimensions_of_bonding": 3, "is_polar": false, "nearest_neighbours_Å": {"P–O": 1.5, "P–F": 1.56, "Mn–F": 1.8, "Cs–O": 3.03, "Cs–F": 3.11}, "neighbours": {"Cs1": "7 F (4 at 3.11 to 3.21 and 3 at 3.62 to 3.67 Å) and 6 O (2 at 3.27, 2 at 3.33 and 2 at 3.65 Å) [2 more O at 4.26 Å]", "Cs2": "6 O (2 at 3.03, 2 at 3.19 and 2 at 3.40 Å) and 3 F (1 at 3.15 and 2 at 3.28 Å) [2 more F at 3.74 Å]", "Mn": "3 F (1 at 1.80, 1 at 2.00 and 1 at 2.05 Å) and 3 O (1 at 1.91, 1 at 2.04 and 1 at 2.09 Å) [MnF₃O₃ octahedron, uneven bonds, angles 85 to 96°]", "P": "3 O (1 at 1.50, 1 at 1.51 and 1 at 1.54 Å) and 1 F at 1.56 Å", "O1 and O3": "1 P at 1.50 to 1.54 Å, 1 Mn at 1.91 to 2.09 Å (P–O–Mn 129 to 144°) and 2 Cs at 3.03 to 3.33 Å", "O2": "1 P at 1.51 Å, 1 Mn at 2.04 Å (P–O–Mn 129°) and 2 Cs at 3.40 and 3.65 Å", "F1": "2 Mn at 2.00 Å (165° apart) and 1 Cs at 3.62 Å", "F2": "2 Mn at 2.05 Å (122° apart) and 3 Cs (1 at 3.15 and 2 at 3.67 Å)", "F3": "1 P at 1.56 Å and 1 Cs at 3.21 Å", "F4": "1 Mn at 1.80 Å and 2 Cs at 3.11 and 3.28 Å"}, "shortest_distances_of_other_pairs_Å": {"Mn–Mn": 3.59, "Cs–P": 3.74}, "lowest_mixture_of_other_formulas": [{"formula": "CsMnF4", "space_group": "P4/n", "share_of_atoms": 0.4, "formation_energy_eV_per_atom": -2.977, "structure_is_from": "the Materials Project"}, {"formula": "CsMn2P5O16", "space_group": "Pc", "share_of_atoms": 0.4, "formation_energy_eV_per_atom": -2.407, "structure_is_by_analogy": true}, {"formula": "Cs2MnP4O12", "space_group": "P2_1/c", "share_of_atoms": 0.106, "formation_energy_eV_per_atom": -2.5, "structure_is_from": "the Materials Project"}, {"formula": "Cs2MnF6", "space_group": "Fm-3m", "share_of_atoms": 0.05, "formation_energy_eV_per_atom": -2.954, "structure_is_from": "the Materials Project"}, {"formula": "CsPF6", "space_group": "R-3m", "share_of_atoms": 0.044, "formation_energy_eV_per_atom": -3.056, "structure_is_from": "the Materials Project"}], "energy_above_that_mixture_meV_per_atom": -5}, "measured": ["The calculation began from the structure of COD 7717883 (doi:10.1039/d4dt02768j).", "Measured: volume 15.84 Å³/atom (293 K, diffraction)."], "notes_on_the_results": {"notes": ["DFT reaches this structure both by itself and after a learned potential has taken the relaxation's first steps. No distortion of lower symmetry was looked for, except any that an order of spins or orbitals brings, so the crystal may be unstable against one.", "Through its 3 O and 3 F, Mn shares corners with 2 Mn (Mn–F–Mn 122 to 165°) and 3 P. Through its 3 O and 1 F, P shares corners with 3 Mn. That count leaves out Cs.", "The crystal lies 7 meV per atom above another structure of this formula, a measured one (COD 7022086) in space group P2_1. That structure has a formation energy of −2.713 eV per atom and 15.8 Å³ per atom, and is listed with 36 atoms in its primitive cell. On its own mesh of k-points, that structure's gap is 2.2 eV in r²SCAN+U (a full calculation may find another magnetic order, and a gap that differs by about 1 eV).", "The relaxed crystal is itself among the listed phases, and the Materials Project or the COD lists a sample in its space group.", "Occupations of the d shells' natural orbitals, out of 1 for each spin, with U = 1.7 eV on Mn: Mn, majority 1.00, 0.99 × 2, 0.98, 0.38 and minority 0.22, 0.13, 0.08, 0.07, 0.05.", "The electrons with a U may settle in several states, and this is the lowest that a search found in this cell.", "The band gap is direct, at the zone-boundary point k = (0, 1, 0). Here k is in the reciprocal axes of the conventional cell."]}, "run_times": {"relaxation_and_ground_state": ["The learned potential PET-OMat, first guess at the structure, which DFT may not use (36 atoms): 16 s on 4 vCPUs (AMD EPYC).", "r²SCAN+U single point, 7 runs (36 atoms, spin-polarised): from 32 s (8 k-points, light settings) to 56 s (16 k-points) on 4 vCPUs (AMD EPYC), summing to 5.5 min.", "r²SCAN+U single point, 10 runs (spin-polarised): from 14 s (36 atoms, 16 k-points, light settings) to 60 s (36 atoms, 72 k-points) on 16 vCPUs, summing to 4.4 min.", "r²SCAN+U search for the lowest filling of the orbitals, 3 runs (36 atoms, spin-polarised, light settings): from 30 s to 72 s (both of those: 4 k-points) on 4 vCPUs (AMD EPYC), summing to 2.8 min.", "r²SCAN+U relaxation, 2 runs (36 atoms, 16 k-points, spin-polarised, 7 steps): 35 to 51 s each on 16 vCPUs.", "r²SCAN+U single point with band energies, 2 runs (36 atoms, 72 k-points, spin-polarised): 48 s (bands at 5 k-points) and 1.8 min (bands at 54 k-points) on 16 vCPUs (AMD EPYC).", "Together these used 2.8 vCPU-hours."]}}